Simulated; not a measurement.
{"formula": "Sn4Se3S", "space_group": "Pm", "property": "orbital make-up of the electronic states", "method": {"name": "r²SCAN+rVV10, with Löwdin's projections of the states", "program": "our DFT code", "known_error": "In our tests on 61 crystals, our DFT code and VASP agreed within 0.05 eV on a centre and 1 point on a share nine times in ten, but another choice of orbitals often changes a share by 10 to 60% of itself, and typically moves a centre by 0.1 eV, or by 0.3 for an early metal's d and 0.7 for a metal's p."}, "notes": ["Our DFT code projects the states on free atoms' orbitals, made orthogonal by Löwdin's method, and our own script averages over energy, so counts and shares are approximate.", "A shell's centre is the mean energy of the middle 80% of its filled states, over all its element's atoms, and its marks are the means around their 10% and 90% points. Its count includes its share of the bonds, so a formally empty shell has one too.", "Energies are from the valence-band top, and states are counted down to −17 eV. A shell may have gaps between its marks, so its centre is a mean and needn't be a level. Weight in a distant band can pull a mark far out, and the centre too.", "The shares of the highest filled and the lowest empty state are means over any states that are degenerate with them. Those within 0.3 eV can differ, since a flatter band nearby can outweigh that state.", "The rest of the states lies in shells that aren't named, such as most elements' outer s, or in no orbital, as between the atoms.", "These states are calculated without spin–orbit coupling, which would split Se 4p and Sn 5p."], "caution": "The crystal's structure or ground state is in some doubt; see the notes after the results.", "values": {"filled_shells": {"Sn 5s": {"electrons_per_atom": 1.8, "centre_eV": -5.9, "lower_mark_eV": -9.4, "upper_mark_eV": -1.0}, "Sn 5p": {"electrons_per_atom": 1.8, "centre_eV": null, "lower_mark_eV": null, "upper_mark_eV": -1.2}, "Se 4p": {"electrons_per_atom": 4.5, "centre_eV": -2.96, "lower_mark_eV": -6.4, "upper_mark_eV": -1.0}, "S 3p": {"electrons_per_atom": 4.6, "centre_eV": -3.21, "lower_mark_eV": -6.5, "upper_mark_eV": -1.2}}, "shares_within_0.3_eV_of_the_valence_band_top_percent": {"Se 4p": 48, "Sn 5s": 33, "Sn 5p": 11, "S 3p": 5, "the rest": 3}, "shares_within_0.3_eV_of_the_conduction_band_bottom_percent": {"Sn 5p": 62, "Se 4p": 12, "Sn 5s": 7, "S 3p": 4, "the rest": 15}, "shares_of_the_highest_filled_state_percent": {"Se 4p": 49, "Sn 5s": 39, "Sn 5p": 8, "S 3p": 1, "the rest": 3}, "shares_of_the_lowest_empty_state_percent": {"Sn 5p": 62, "Se 4p": 11, "Sn 5s": 6, "S 3p": 4, "the rest": 18}}, "structure": {"cell": {"a": 4.559, "b": 4.079, "c": 11.425, "beta": 90.15}, "sites": [["Sn", "1a", 0, 0, 0], ["Sn", "1a", 0.2405, 0, 0.502], ["Sn", "1b", 0.4662, 0.5, 0.2595], ["Sn", "1b", 0.7451, 0.5, 0.7711], ["Se", "1a", 0.3438, 0, 0.7416], ["Se", "1a", 0.8715, 0, 0.2362], ["Se", "1b", 0.8398, 0.5, 0.5332], ["S", "1b", 0.3674, 0.5, 0.0335]], "relaxed_in": "r²SCAN+rVV10", "starting_structure": "a calculated one from the Open Quantum Materials Database"}, "ground_state": {"method": "r²SCAN+rVV10", "program": "our DFT code", "energy_above_hull_meV_per_atom": 3, "magnetic_order": "none"}, "notes_on_the_results": {"notes": ["Part of Sn 5p lies far down, among the s bands, which pull its lower mark down to −12.3 eV, and can pull its centre too, which comes out at −4.06 eV, so neither is given as a value.", "The remaining notes are on the crystal's structure and ground state.", "At its size, the gap in r²SCAN+rVV10 is typically 20 to 40% too narrow, by our tests, and can be under half the real one."]}, "run_times": {"this_property": ["Our DFT code, r²SCAN+rVV10 single point with density of states (8 atoms, 147 k-points, 840-point k-mesh for the density of states): 34 s on 16 vCPUs (AMD EPYC)."]}}